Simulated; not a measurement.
{"formula": "Ni2MnGa", "space_group": "I4/mmm", "property": "plasma frequency and Fermi velocity", "method": {"name": "r²SCAN", "program": "The DFT code and BoltzTraP2 26.3.1", "known_error": "In our tests on 28 metals, its plasma frequencies missed the measured ones by 13% in the median and were mostly too high, most of all in the magnets Fe and FeSn, at 1.7 and 2.6 times the measured."}, "notes": ["BoltzTraP2 interpolated the bands from 405 irreducible k-points. The sums over the Fermi surface are at 300 K, without spin–orbit coupling. The plasma frequency is Drude's, unscreened. All electrons are taken to have one mean free path λ, which isn't calculated. Correlations that make electrons heavier are left out.", "These are the figures of the magnetic order that is given, and can change much with that order.", "The remaining notes are on the crystal's structure and ground state.", "r²SCAN can give a metal moments that are too large, or that the real one lacks, and can choose the wrong order."], "values": {"plasma_frequency_eV": 6.73, "rms_fermi_velocity_1e5_m_per_s": 7.69, "resistivity_times_mean_free_path_1e-16_ohm_m2": 8.92, "lowest_plasma_frequency_eV": 6.07, "highest_plasma_frequency_eV": 7.9, "resistivity_times_mean_free_path_along_best_axis_1e-16_ohm_m2": 5.66, "resistivity_times_mean_free_path_along_worst_axis_1e-16_ohm_m2": 12.5, "spin_polarisation_of_current_percent": 60}, "structure": {"cell": {"a": 3.88, "c": 6.371}, "sites": [["Ni", "4d", 0, 0.5, 0.25], ["Mn", "2a", 0, 0, 0], ["Ga", "2b", 0, 0, 0.5]], "relaxed_in": "r²SCAN", "starting_structure": "a calculated one from the Materials Project"}, "ground_state": {"method": "r²SCAN", "program": "dft", "energy_above_hull_meV_per_atom": 0, "magnetic_order": "ferromagnetic"}, "notes_on_the_results": {"notes": ["The plasma frequency is 6.07 eV in the ab plane and 7.90 along c, with a root mean square of 6.73.", "The resistivity times λ is 12.5 × 10⁻¹⁶ Ω m² in the ab plane and 5.66 along c, with a harmonic mean of 8.92.", "The mean plasma frequency is 6.02 eV for the majority spin and 3.02 eV for the minority spin, which add in squares. In these sums the two spins have 0.17 and 0.18 states per eV and atom, with root-mean-square velocities of 9.78 and 4.85 × 10⁵ m/s. With one relaxation time, the current's spin polarisation is 60%, in favour of the majority spin."]}, "run_times": {"this_property": ["r²SCAN single point with band energies, 3 runs (4 atoms, 17×17×17 k-mesh, spin-polarised): from 14 s (bands at 320 k-points) to 21 s (bands at 405 k-points) on 16 vCPUs (AMD EPYC), summing to 53 s.", "BoltzTraP2, band interpolation and Boltzmann transport, 2 runs (4 atoms, 7 bands): 13 s (163 irreducible k-points) and 14 s (405 irreducible k-points) on 4 vCPUs (Intel Xeon).", "Together these used 16 vCPU-minutes."]}}